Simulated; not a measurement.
{"formula": "Hf4GeAs3", "space_group": "P-3m1", "property": "optical response and colour of a metal", "method": {"name": "r²SCAN", "program": "dft", "known_error": "In our tests on 21 metals, its reflectance near 633 nm missed the measured one by 4 percentage points in the median, but by 19 to 28 in copper, TiN and AuAl₂, and in an earlier test by 38 in VN."}, "notes": ["The spectrum is that of independent particles, without local fields or spin–orbit coupling. The free electrons' damping isn't calculated, but taken as 0.1 eV. The transitions between bands are smeared by 0.1 eV, and their lifetimes, which would smooth peaks and dips, are left out.", "A reflectance is a flat surface's at normal incidence, and the colour is that of its mirror reflection in daylight. They and ε are means over polarisations. The film is free-standing and has that mean ε, and the sunlight is AM1.5G. The sphere is far smaller than the wavelength, and a value for a range is a mean over photon energy. The dip is the lowest clear local minimum from 390 to 750 nm, and its place is only rough.", "The lowest plasmon is taken as the first energy at which ε₁ rises through zero with an ε₂ under 2, or under 5 if that zero is sharp. The strongest peak of energy loss can lie far higher. Over 8 eV ε₁ often grazes zero, so the plasmon can be many eV wide, and another zero could have counted. Its energy hasn't been tested against measurement."], "values": {"unscreened_plasma_energy_of_free_electrons_eV": 3.51, "least_unscreened_plasma_energy_over_polarisations_eV": 2.59, "polarisation_of_plasmon_and_onset": "across c", "lowest_plasmon_eV": 19.01, "interband_onset_eV": null, "reflectance_percent": {"450 nm": 39, "550 nm": 43, "633 nm": 50, "650 nm": 51}, "permittivity_at_633_nm": {"ε1": -0.47, "ε2": 17}, "dip_in_reflectance": {"wavelength_nm": 410, "reflectance_percent": 36}, "interband_ε2": {"0.5 eV": 31, "0.75 eV": 27, "1 eV": 26, "1.25 eV": 31, "1.5 eV": 23, "2 eV": 16, "3 eV": 9.8, "5 eV": 11}, "plasmonic_quality_−ε1/ε2_at_633_nm": 0.03, "colour_CIELAB": {"L*": 72, "a*": 4, "b*": 6, "C*": 7}, "sunlight_absorbed_by_an_opaque_piece_percent": 49, "daylight_through_a_10_nm_film_percent": 33, "width_of_hyperbolic_range_eV": 0.0, "absorption_of_a_small_sphere_in_water_um2_per_um3": {"400 to 700 nm": 16, "700 to 1350 nm": 5.9}, "mean_interband_ε2_from_800_to_2500_nm": 27}, "structure": {"cell": {"a": 3.796, "c": 12.735}, "sites": [["Hf", "2d", "1/3", "2/3", 0.1186], ["Hf", "2d", "1/3", "2/3", 0.3824], ["Ge", "1a", 0, 0, 0], ["As", "1b", 0, 0, 0.5], ["As", "2d", "1/3", "2/3", 0.7495]], "relaxed_in": "r²SCAN", "starting_structure": "a guess, made by putting other elements into another crystal's structure, and relaxing or resizing it with learned potentials"}, "ground_state": {"method": "r²SCAN", "program": "dft", "energy_above_hull_meV_per_atom": 0, "magnetic_order": "none"}, "notes_on_the_results": {"notes": ["The free electrons' plasma energy is 3.51 eV (3.9 across c and 2.6 along c). The plasmon is given for light polarised across c, where the crystal conducts best. That polarisation's ε₁ first rises through zero at 1.04 eV, but with an ε₂ of 23 that is too damped to count as a plasmon. The lowest zero that is sharp, or has little loss, is the plasmon at 19.01 eV.", "Up to 8 eV, the mean ε₂ of the transitions between bands has a local peak of 13 at 4.1 eV. For light polarised across c, the ε₂ of the transitions between bands is already over 1 at 0.3 eV, the lowest energy that is looked at, so no onset is given. A clear window, in which it stays under 1 just above the plasmon, is looked for only where the plasmon lies under 5 eV.", "At 633 nm, by axis, ε is 0.83 + 13i across c and −3.1 + 24i along c. Depending on the polarisation, it reflects 46% across c and 59% along c, a contrast of 14 points by the unrounded values.", "The absorption of a small sphere of it in water has no strong, clear peak between 0.5 and 5 eV, but rises to 41 μm² per μm³ by 5 eV. The sphere's plasmon needs ε₁ near −3.5 and a small ε₂.", "From 5.00 eV to 5.68 eV, ε₁ is negative for one polarisation and positive for another, and that is the widest of several such stretches. But to count as hyperbolic it has to be larger in size than ε₂ in both, and no such range is 0.05 eV wide. Within that stretch it comes nearest at 5.33 eV, where ε is 0.88 + 11i across c and −0.84 + 10i along c."]}, "run_times": {"this_property": ["r²SCAN single point with independent-particle optics (8 atoms, 576 k-points, 149 bands, k·p interpolation between the k-points): 2.1 min on 4 vCPUs (AMD EPYC)."]}}